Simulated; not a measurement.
{"material": "amorphous Al₀.₆Zr₀.₄O₁.₇ on Ge", "family": "amorphous insulators on silicon, germanium and other cubic channels", "design": {"channel": "Ge", "host": "Al", "guest": "Zr", "share": 0.4, "nitrogen": 0}, "what": "one periodic stack of amorphous Al₀.₆Zr₀.₄O₁.₇ and Ge(001), with two interfaces", "formula": "Al30Zr20Ge88O101", "method": "A stack is periodic, with two abrupt interfaces on Ge(001), and has no native oxide, interlayer, hydrogen or fixed charge. The insulator has just enough extra anions to take the electrons of the faces' cut bonds. The insulator was melted and quenched between the faces by the learned potential PET-MAD, with every mass set to 25 u, under restraints that keep the channel whole, its back bonds free of anions, the anions apart and the film unpolarised. Then r²SCAN relaxed it for up to about eight steps at one k-point, with the channel's inner planes held, and lined up the two sides by the potentials at their atoms. The insulator's edges are medians over 6 cells of the glass alone, which PET-MAD quenched and r²SCAN relaxed. They are from PBE0 with 1/ε∞ of exact exchange, in one snapshot of PET-MAD's zero-point and 300 K vibrations. The channel's edges are HSE06's at r²SCAN's lattice, with the valence edge raised as spin–orbit coupling raises r²SCAN's. The code is our DFT code, but for the channel's lattice and spin–orbit shift and the glass's ε∞, which are VASP's.", "check_against_measurements": {"summary": "This method failed its check, against internal photoemission from one group on 12 channels and photoemission from seven groups on silicon. Between channels, a change in the insulator's conduction edge over the channel's valence edge was 0.68 eV off (root mean square), where 0.5 was allowed and predicting no change gives 0.70. A change of insulator was 0.69 eV off for electrons, against 0.64, and 0.87 for holes, against 0.92. Without silica, both were about twice as far off as predicting no change. Against internal photoemission, the conduction edges of insulators other than silica lay 0.5 eV too low on silicon, on average, and 0.5 eV too high on germanium. Barriers for holes were 0.7 eV too high on average, and Al₂O₃'s and HfO₂'s on silicon 0.9 to 2.3 eV too high. Nine of the alloy channels weren't compared, SiGe among them. The channel's gap, which the barrier for electrons subtracts, is unchecked, as are the density, the permittivity and the bonds.", "properties": {}}, "caveats": ["The potential feels no long-range field, and it sets where the ions near the interface end up, and so the interface's dipole. Melting eight pairs again in r²SCAN moved their mean barriers by up to 0.7 eV, and the standard errors leave that out.", "A stack has a gap if r²SCAN gives it over 0.3 eV at its one k-point. The others are averaged in, and the mean is unsound if they are the majority.", "By our own rule, a cell is partly crystallised if its cations' strongest Bragg peak is over half a perfect crystal's. Glassy ones have 0.15 to 0.4 of it, and some lie between.", "The hybrid's gaps of these glasses can miss those of real films by about 2 eV either way. Silica's is 9.9 eV against a measured 8.9 (Afanas'ev and Stesmans, 2000)."], "against_photoemission": "This very pair wasn't compared. In the check's Al₂O₃ on Ge, the insulator's conduction edge over the channel's valence edge is 0.58 eV above one group's measured value, and the barrier for holes is 0.48 eV above what follows from that group's gap of the insulator. This design may miss by another amount.", "this_stack": {"electron_barrier_ev": 2.611, "hole_barrier_ev": 3.408, "r2scan_gap_at_one_k_point_ev": 0.387}, "mean_of_all_stacks": {"electron_barrier_ev": 2.967, "hole_barrier_ev": 3.052, "percent_with_a_gap": 90.0}, "partly_crystallised": false, "strongest_bragg_peak_of_the_cations": 0.163, "mean_atom_of_the_channel_faces": {"bonds_to_insulator_anions": 2.125, "bonds_to_insulator_cations": 0.062, "bonds_along_the_face": 0.0, "share_with_under_four_bonds": 0.062}, "largest_force_left_ev_angstrom": 0.095, "quench_ps": 13.8, "structure_from_learned_potential": {"lattice_angstrom": [[11.361, 0.0, 0.0], [0.0, 11.361, 0.0], [0.0, 0.0, 31.033]], "sites_fractional": [["Ge", 0.0565, 0.0187, 0.4712], ["Ge", 0.2666, 0.274, 0.4514], ["Ge", 0.0125, 0.5202, 0.45], ["Ge", 0.219, 0.7269, 0.4541], ["Ge", 0.5154, 0.0327, 0.462], ["Ge", 0.7513, 0.2323, 0.4557], ["Ge", 0.4883, 0.4909, 0.458], ["Ge", 0.7526, 0.7352, 0.455], ["Ge", 0.1211, 0.3759, 0.4078], ["Ge", 0.3771, 0.1265, 0.4104], ["Ge", 0.121, 0.8815, 0.4115], ["Ge", 0.3744, 0.6274, 0.4123], ["Ge", 0.6308, 0.3774, 0.4137], ["Ge", 0.8944, 0.1059, 0.4166], ["Ge", 0.6254, 0.8812, 0.4174], ["Ge", 0.8796, 0.6312, 0.4049], ["Ge", 0.9955, 0.2443, 0.3671], ["Ge", 0.2527, 0.9978, 0.3663], ["Ge", 0.0049, 0.7575, 0.3637], ["Ge", 0.2528, 0.501, 0.3656], ["Ge", 0.5044, 0.2536, 0.3667], ["Ge", 0.7516, 0.0015, 0.3686], ["Ge", 0.5024, 0.7542, 0.369], ["Ge", 0.7511, 0.4993, 0.3658], ["Ge", 0.125, 0.125, 0.3203], ["Ge", 0.375, 0.375, 0.3203], ["Ge", 0.125, 0.625, 0.3203], ["Ge", 0.375, 0.875, 0.3203], ["Ge", 0.625, 0.125, 0.3203], ["Ge", 0.875, 0.375, 0.3203], ["Ge", 0.625, 0.625, 0.3203], ["Ge", 0.875, 0.875, 0.3203], ["Ge", 0.0, 0.0, 0.2746], ["Ge", 0.25, 0.25, 0.2746], ["Ge", 0.0, 0.5, 0.2746], ["Ge", 0.25, 0.75, 0.2746], ["Ge", 0.5, 0.0, 0.2746], ["Ge", 0.75, 0.25, 0.2746], ["Ge", 0.5, 0.5, 0.2746], ["Ge", 0.75, 0.75, 0.2746], ["Ge", 0.125, 0.375, 0.2288], ["Ge", 0.375, 0.125, 0.2288], ["Ge", 0.125, 0.875, 0.2288], ["Ge", 0.375, 0.625, 0.2288], ["Ge", 0.625, 0.375, 0.2288], ["Ge", 0.875, 0.125, 0.2288], ["Ge", 0.625, 0.875, 0.2288], ["Ge", 0.875, 0.625, 0.2288], ["Ge", 0.0, 0.25, 0.183], ["Ge", 0.25, 0.0, 0.183], ["Ge", 0.0, 0.75, 0.183], ["Ge", 0.25, 0.5, 0.183], ["Ge", 0.5, 0.25, 0.183], ["Ge", 0.75, 0.0, 0.183], ["Ge", 0.5, 0.75, 0.183], ["Ge", 0.75, 0.5, 0.183], ["Ge", 0.125, 0.125, 0.1373], ["Ge", 0.375, 0.375, 0.1373], ["Ge", 0.125, 0.625, 0.1373], ["Ge", 0.375, 0.875, 0.1373], ["Ge", 0.625, 0.125, 0.1373], ["Ge", 0.875, 0.375, 0.1373], ["Ge", 0.625, 0.625, 0.1373], ["Ge", 0.875, 0.875, 0.1373], ["Ge", 0.0044, 0.9986, 0.0906], ["Ge", 0.2455, 0.2535, 0.0881], ["Ge", 0.9981, 0.504, 0.0867], ["Ge", 0.2508, 0.7489, 0.0887], ["Ge", 0.4969, 0.0046, 0.0926], ["Ge", 0.753, 0.2499, 0.0915], ["Ge", 0.4971, 0.5051, 0.0892], ["Ge", 0.7451, 0.7504, 0.0903], ["Ge", 0.1211, 0.3747, 0.0376], ["Ge", 0.3816, 0.1303, 0.0444], ["Ge", 0.1308, 0.8786, 0.0429], ["Ge", 0.3728, 0.6284, 0.0384], ["Ge", 0.6418, 0.393, 0.0478], ["Ge", 0.8849, 0.1274, 0.0458], ["Ge", 0.6142, 0.8757, 0.0478], ["Ge", 0.8679, 0.6366, 0.0399], ["Ge", 0.9589, 0.2773, 0.9846], ["Ge", 0.2774, 0.9886, 0.999], ["Ge", 0.0055, 0.7585, 0.9938], ["Ge", 0.2722, 0.4789, 0.9896], ["Ge", 0.5314, 0.251, 0.0035], ["Ge", 0.7388, 0.0044, 0.0055], ["Ge", 0.4846, 0.7815, 0.9933], ["Ge", 0.7664, 0.5002, 0.9843], ["O", 0.492, 0.776, 0.5441], ["O", 0.3336, 0.0045, 0.864], ["O", 0.6098, 0.9417, 0.8775], ["O", 0.0094, 0.6371, 0.878], ["O", 0.4925, 0.3178, 0.8297], ["Zr", 0.0418, 0.5222, 0.9273], ["Zr", 0.2659, 0.728, 0.8136], ["O", 0.5768, 0.5484, 0.7762], ["O", 0.9283, 0.4595, 0.4901], ["Al", 0.5726, 0.4902, 0.6536], ["O", 0.7815, 0.209, 0.688], ["O", 0.2023, 0.3323, 0.8157], ["O", 0.914, 0.491, 0.5852], ["Zr", 0.9571, 0.8269, 0.8805], ["O", 0.3168, 0.2443, 0.8953], ["O", 0.674, 0.3991, 0.6257], ["Al", 0.6427, 0.1683, 0.7093], ["O", 0.4746, 0.4886, 0.6076], ["Zr", 0.4538, 0.5714, 0.7347], ["O", 0.8868, 0.8336, 0.7066], ["O", 0.7273, 0.4702, 0.5375], ["O", 0.0687, 0.6199, 0.9789], ["O", 0.8956, 0.2119, 0.7647], ["O", 0.2996, 0.6712, 0.5927], ["O", 0.7499, 0.9373, 0.9549], ["O", 0.7412, 0.1772, 0.8934], ["O", 0.7763, 0.7527, 0.8966], ["Zr", 0.3824, 0.9951, 0.7494], ["Zr", 0.7277, 0.1048, 0.5456], ["Al", 0.8748, 0.324, 0.803], ["Zr", 0.4981, 0.0101, 0.655], ["O", 0.6519, 0.1134, 0.4773], ["Al", 0.4705, 0.1035, 0.5618], ["O", 0.873, 0.9959, 0.8691], ["O", 0.8538, 0.6437, 0.7548], ["Al", 0.6593, 0.9699, 0.7718], ["Al", 0.7411, 0.5986, 0.8977], ["O", 0.8872, 0.4117, 0.7033], ["O", 0.1169, 0.7669, 0.6689], ["O", 0.2546, 0.8877, 0.5801], ["O", 0.6475, 0.5283, 0.9451], ["O", 0.1174, 0.2925, 0.7372], ["O", 0.9926, 0.2973, 0.5552], ["O", 0.9531, 0.9983, 0.6145], ["O", 0.3706, 0.0942, 0.6035], ["Al", 0.1413, 0.6186, 0.6782], ["O", 0.3867, 0.3713, 0.4457], ["O", 0.3951, 0.1132, 0.6939], ["O", 0.607, 0.5931, 0.8617], ["Zr", 0.6065, 0.8338, 0.5841], ["O", 0.668, 0.1037, 0.8113], ["O", 0.9947, 0.0605, 0.7102], ["O", 0.3492, 0.696, 0.7603], ["Zr", 0.947, 0.6061, 0.8155], ["O", 0.5036, 0.4209, 0.6963], ["O", 0.787, 0.266, 0.5104], ["O", 0.8921, 0.1563, 0.9529], ["Zr", 0.2892, 0.8073, 0.644], ["O", 0.4146, 0.4051, 0.984], ["Al", 0.0369, 0.4058, 0.606], ["O", 0.807, 0.3433, 0.9757], ["O", 0.9088, 0.782, 0.8157], ["O", 0.3356, 0.5633, 0.8358], ["Al", 0.7202, 0.0524, 0.8629], ["Al", 0.2285, 0.0311, 0.6007], ["O", 0.3127, 0.1581, 0.7659], ["O", 0.1853, 0.3904, 0.5793], ["Al", 0.4551, 0.6184, 0.8679], ["O", 0.2355, 0.2479, 0.505], ["Al", 0.9632, 0.1529, 0.5903], ["Zr", 0.9586, 0.1516, 0.8914], ["O", 0.7366, 0.9182, 0.5452], ["O", 0.655, 0.1337, 0.9881], ["Zr", 0.9118, 0.8843, 0.5525], ["Al", 0.1482, 0.2649, 0.5491], ["Al", 0.6673, 0.5055, 0.8186], ["O", 0.5601, 0.2438, 0.747], ["O", 0.587, 0.178, 0.655], ["O", 0.3061, 0.3536, 0.659], ["O", 0.3885, 0.8909, 0.6962], ["O", 0.264, 0.9106, 0.789], ["Al", 0.7167, 0.2541, 0.6386], ["Al", 0.5193, 0.4372, 0.9433], ["Zr", 0.9586, 0.2593, 0.7008], ["Al", 0.723, 0.623, 0.5272], ["O", 0.4469, 0.0349, 0.5121], ["O", 0.6877, 0.8155, 0.753], ["Al", 0.1811, 0.982, 0.8335], ["Zr", 0.3838, 0.2903, 0.7102], ["O", 0.5592, 0.2318, 0.5539], ["Zr", 0.0125, 0.9227, 0.6682], ["Al", 0.1736, 0.206, 0.7814], ["O", 0.5833, 0.627, 0.6823], ["Al", 0.9487, 0.0667, 0.7657], ["O", 0.8271, 0.7302, 0.5069], ["O", 0.4385, 0.4886, 0.9006], ["O", 0.8569, 0.5458, 0.9365], ["O", 0.6047, 0.0218, 0.7209], ["O", 0.7205, 0.3583, 0.8051], ["Al", 0.6705, 0.847, 0.9206], ["Zr", 0.1545, 0.4582, 0.7692], ["Al", 0.6056, 0.2496, 0.801], ["O", 0.5576, 0.7614, 0.9433], ["Zr", 0.7158, 0.7542, 0.6915], ["O", 0.9727, 0.4409, 0.7897], ["Zr", 0.2902, 0.4951, 0.619], ["O", 0.9018, 0.0718, 0.5413], ["O", 0.7978, 0.1969, 0.5959], ["O", 0.8376, 0.6265, 0.6648], ["O", 0.829, 0.9712, 0.7747], ["Al", 0.7279, 0.2205, 0.9468], ["O", 0.1284, 0.1303, 0.5771], ["O", 0.3753, 0.8837, 0.9752], ["O", 0.0886, 0.0766, 0.7945], ["O", 0.9388, 0.7574, 0.5953], ["O", 0.5084, 0.9465, 0.7953], ["O", 0.3237, 0.4415, 0.7469], ["O", 0.0654, 0.56, 0.7207], ["O", 0.4536, 0.8604, 0.6209], ["O", 0.6636, 0.8683, 0.6498], ["Zr", 0.5757, 0.404, 0.5622], ["Al", 0.3361, 0.7763, 0.5515], ["Zr", 0.35, 0.3725, 0.8572], ["O", 0.2983, 0.6177, 0.6736], ["O", 0.4165, 0.7692, 0.8557], ["O", 0.9931, 0.8283, 0.943], ["O", 0.1233, 0.083, 0.8769], ["O", 0.5807, 0.2946, 0.9474], ["O", 0.1856, 0.971, 0.651], ["Al", 0.2645, 0.1033, 0.9026], ["O", 0.2836, 0.7794, 0.4995], ["O", 0.1271, 0.6172, 0.8003], ["Al", 0.9088, 0.559, 0.7114], ["O", 0.0124, 0.8913, 0.5004], ["O", 0.8045, 0.5388, 0.8465], ["Al", 0.8721, 0.3932, 0.5362], ["O", 0.1068, 0.5193, 0.6372], ["O", 0.9363, 0.2677, 0.8493], ["Al", 0.8611, 0.6286, 0.6076], ["O", 0.6472, 0.6321, 0.4765], ["O", 0.2182, 0.4917, 0.936], ["O", 0.0189, 0.338, 0.9343], ["O", 0.4889, 0.4768, 0.5143], ["Al", 0.8465, 0.8125, 0.7641], ["O", 0.1227, 0.845, 0.8509], ["O", 0.9996, 0.2685, 0.6358], ["O", 0.1211, 0.6142, 0.4723], ["O", 0.7158, 0.672, 0.5823], ["O", 0.5886, 0.0253, 0.5869], ["Al", 0.4649, 0.9195, 0.8509], ["O", 0.2298, 0.068, 0.955]]}, "structure_after_r2scan": {"lattice_angstrom": [[11.361, 0.0, 0.0], [0.0, 11.361, 0.0], [0.0, 0.0, 31.033]], "sites_fractional": [["Ge", 0.0606, 0.0157, 0.4783], ["Ge", 0.2654, 0.2729, 0.4542], ["Ge", 0.0109, 0.5181, 0.4525], ["Ge", 0.2163, 0.7255, 0.4568], ["Ge", 0.5144, 0.0305, 0.4637], ["Ge", 0.7511, 0.2288, 0.4583], ["Ge", 0.4862, 0.4904, 0.4618], ["Ge", 0.7486, 0.7322, 0.4571], ["Ge", 0.1201, 0.3739, 0.4097], ["Ge", 0.3765, 0.1266, 0.4124], ["Ge", 0.1175, 0.8828, 0.4124], ["Ge", 0.374, 0.6271, 0.4129], ["Ge", 0.6299, 0.3767, 0.4155], ["Ge", 0.8974, 0.1029, 0.4176], ["Ge", 0.6251, 0.8802, 0.4187], ["Ge", 0.8779, 0.6297, 0.4072], ["Ge", 0.9948, 0.2436, 0.3674], ["Ge", 0.2516, 0.9976, 0.3671], ["Ge", 0.0039, 0.7558, 0.365], ["Ge", 0.2512, 0.4999, 0.3669], ["Ge", 0.5035, 0.253, 0.3679], ["Ge", 0.7526, 0.0023, 0.3697], ["Ge", 0.502, 0.7537, 0.3692], ["Ge", 0.7501, 0.4985, 0.3666], ["Ge", 0.125, 0.125, 0.3203], ["Ge", 0.375, 0.375, 0.3203], ["Ge", 0.125, 0.625, 0.3203], ["Ge", 0.375, 0.875, 0.3203], ["Ge", 0.625, 0.125, 0.3203], ["Ge", 0.875, 0.375, 0.3203], ["Ge", 0.625, 0.625, 0.3203], ["Ge", 0.875, 0.875, 0.3203], ["Ge", 0.0, 0.0, 0.2746], ["Ge", 0.25, 0.25, 0.2746], ["Ge", 0.0, 0.5, 0.2746], ["Ge", 0.25, 0.75, 0.2746], ["Ge", 0.5, 0.0, 0.2746], ["Ge", 0.75, 0.25, 0.2746], ["Ge", 0.5, 0.5, 0.2746], ["Ge", 0.75, 0.75, 0.2746], ["Ge", 0.125, 0.375, 0.2288], ["Ge", 0.375, 0.125, 0.2288], ["Ge", 0.125, 0.875, 0.2288], ["Ge", 0.375, 0.625, 0.2288], ["Ge", 0.625, 0.375, 0.2288], ["Ge", 0.875, 0.125, 0.2288], ["Ge", 0.625, 0.875, 0.2288], ["Ge", 0.875, 0.625, 0.2288], ["Ge", 0.0, 0.25, 0.183], ["Ge", 0.25, 0.0, 0.183], ["Ge", 0.0, 0.75, 0.183], ["Ge", 0.25, 0.5, 0.183], ["Ge", 0.5, 0.25, 0.183], ["Ge", 0.75, 0.0, 0.183], ["Ge", 0.5, 0.75, 0.183], ["Ge", 0.75, 0.5, 0.183], ["Ge", 0.125, 0.125, 0.1373], ["Ge", 0.375, 0.375, 0.1373], ["Ge", 0.125, 0.625, 0.1373], ["Ge", 0.375, 0.875, 0.1373], ["Ge", 0.625, 0.125, 0.1373], ["Ge", 0.875, 0.375, 0.1373], ["Ge", 0.625, 0.625, 0.1373], ["Ge", 0.875, 0.875, 0.1373], ["Ge", 0.004, 0.9979, 0.0917], ["Ge", 0.2433, 0.2543, 0.0891], ["Ge", 0.9975, 0.5042, 0.0875], ["Ge", 0.2502, 0.7486, 0.0896], ["Ge", 0.4953, 0.0054, 0.0937], ["Ge", 0.752, 0.2501, 0.0924], ["Ge", 0.4945, 0.5061, 0.09], ["Ge", 0.7452, 0.749, 0.0916], ["Ge", 0.1154, 0.3721, 0.0384], ["Ge", 0.3767, 0.1296, 0.0458], ["Ge", 0.1262, 0.8748, 0.044], ["Ge", 0.3689, 0.6264, 0.0387], ["Ge", 0.6355, 0.39, 0.0492], ["Ge", 0.8808, 0.1233, 0.0475], ["Ge", 0.6118, 0.8729, 0.0504], ["Ge", 0.8635, 0.6324, 0.0408], ["Ge", 0.9528, 0.2649, 0.9881], ["Ge", 0.2719, 0.9868, 0.0023], ["Ge", 0.002, 0.7506, 0.9963], ["Ge", 0.2655, 0.4736, 0.9925], ["Ge", 0.5279, 0.2472, 0.007], ["Ge", 0.7341, 0.0018, 0.0089], ["Ge", 0.4801, 0.781, 0.9972], ["Ge", 0.7593, 0.4924, 0.9886], ["O", 0.4866, 0.7695, 0.5485], ["O", 0.3261, 0.0007, 0.8677], ["O", 0.6019, 0.9391, 0.8809], ["O", 0.0016, 0.6309, 0.8818], ["O", 0.4851, 0.3153, 0.8341], ["Zr", 0.0337, 0.5131, 0.9296], ["Zr", 0.2561, 0.7249, 0.817], ["O", 0.5647, 0.5475, 0.7805], ["O", 0.9292, 0.4616, 0.4942], ["Al", 0.5653, 0.4859, 0.6571], ["O", 0.7727, 0.205, 0.691], ["O", 0.1927, 0.3298, 0.8192], ["O", 0.9079, 0.4887, 0.5887], ["Zr", 0.9476, 0.8265, 0.884], ["O", 0.3103, 0.2411, 0.8992], ["O", 0.667, 0.395, 0.6293], ["Al", 0.6343, 0.1653, 0.7128], ["O", 0.468, 0.4843, 0.6113], ["Zr", 0.4444, 0.5689, 0.7375], ["O", 0.8804, 0.8302, 0.7101], ["O", 0.7231, 0.4689, 0.5407], ["O", 0.0661, 0.6138, 0.98], ["O", 0.8858, 0.2076, 0.7674], ["O", 0.2932, 0.6674, 0.5961], ["O", 0.7404, 0.9351, 0.9582], ["O", 0.7328, 0.1764, 0.8962], ["O", 0.7689, 0.7476, 0.901], ["Zr", 0.3748, 0.9938, 0.7525], ["Zr", 0.7207, 0.1014, 0.5478], ["Al", 0.8651, 0.3215, 0.8048], ["Zr", 0.4883, 0.0091, 0.658], ["O", 0.6505, 0.1122, 0.4798], ["Al", 0.4639, 0.1012, 0.5642], ["O", 0.8645, 0.9929, 0.8735], ["O", 0.8458, 0.6403, 0.7582], ["Al", 0.6505, 0.9658, 0.7749], ["Al", 0.7335, 0.5935, 0.9018], ["O", 0.8788, 0.4071, 0.7085], ["O", 0.1102, 0.764, 0.6729], ["O", 0.2495, 0.883, 0.5833], ["O", 0.6407, 0.5242, 0.9492], ["O", 0.1065, 0.2897, 0.7412], ["O", 0.9854, 0.2946, 0.5584], ["O", 0.9449, 0.9961, 0.6172], ["O", 0.3627, 0.0903, 0.6059], ["Al", 0.1332, 0.615, 0.6811], ["O", 0.3795, 0.3764, 0.453], ["O", 0.3847, 0.111, 0.6972], ["O", 0.5989, 0.5884, 0.8658], ["Zr", 0.5999, 0.8329, 0.5874], ["O", 0.6592, 0.101, 0.8146], ["O", 0.987, 0.0562, 0.7131], ["O", 0.3378, 0.6914, 0.7635], ["Zr", 0.938, 0.6032, 0.8193], ["O", 0.4964, 0.4171, 0.7], ["O", 0.7831, 0.2651, 0.5132], ["O", 0.8807, 0.1465, 0.9558], ["Zr", 0.2815, 0.8041, 0.647], ["O", 0.4089, 0.402, 0.9881], ["Al", 0.0301, 0.4018, 0.6086], ["O", 0.8034, 0.3359, 0.9801], ["O", 0.898, 0.7783, 0.8194], ["O", 0.3257, 0.561, 0.84], ["Al", 0.7133, 0.0506, 0.866], ["Al", 0.2204, 0.0267, 0.6029], ["O", 0.3032, 0.1555, 0.7697], ["O", 0.1786, 0.3856, 0.5826], ["Al", 0.447, 0.6147, 0.871], ["O", 0.2301, 0.2435, 0.5078], ["Al", 0.955, 0.1495, 0.5926], ["Zr", 0.9527, 0.1559, 0.8951], ["O", 0.7293, 0.917, 0.5487], ["O", 0.6486, 0.1316, 0.9925], ["Zr", 0.9044, 0.8793, 0.5557], ["Al", 0.1409, 0.2614, 0.5514], ["Al", 0.6586, 0.5035, 0.8219], ["O", 0.5502, 0.2393, 0.7506], ["O", 0.5778, 0.1757, 0.6588], ["O", 0.2983, 0.3524, 0.6627], ["O", 0.378, 0.8894, 0.6996], ["O", 0.257, 0.9083, 0.7928], ["Al", 0.7083, 0.2493, 0.6413], ["Al", 0.5122, 0.4333, 0.9467], ["Zr", 0.9501, 0.2551, 0.7033], ["Al", 0.7161, 0.622, 0.5299], ["O", 0.4476, 0.031, 0.5145], ["O", 0.6795, 0.8122, 0.7558], ["Al", 0.1716, 0.9793, 0.8365], ["Zr", 0.3754, 0.2877, 0.7135], ["O", 0.552, 0.2306, 0.5573], ["Zr", 0.0042, 0.9182, 0.6704], ["Al", 0.1638, 0.2032, 0.7849], ["O", 0.5756, 0.6227, 0.6861], ["Al", 0.9395, 0.063, 0.7684], ["O", 0.8206, 0.7307, 0.5102], ["O", 0.4292, 0.4868, 0.9048], ["O", 0.8507, 0.5374, 0.9404], ["O", 0.5934, 0.0192, 0.7245], ["O", 0.7111, 0.3565, 0.808], ["Al", 0.663, 0.8439, 0.9237], ["Zr", 0.1455, 0.4555, 0.7723], ["Al", 0.5966, 0.2469, 0.8045], ["O", 0.5513, 0.7585, 0.9472], ["Zr", 0.709, 0.75, 0.6945], ["O", 0.9636, 0.4389, 0.7934], ["Zr", 0.2834, 0.4921, 0.6217], ["O", 0.8946, 0.0682, 0.5438], ["O", 0.7897, 0.1915, 0.5991], ["O", 0.8301, 0.6214, 0.6681], ["O", 0.82, 0.9675, 0.7781], ["Al", 0.7227, 0.2152, 0.9502], ["O", 0.1204, 0.1269, 0.5798], ["O", 0.3735, 0.8851, 0.9795], ["O", 0.0791, 0.0732, 0.7976], ["O", 0.9307, 0.7571, 0.6008], ["O", 0.5002, 0.942, 0.7987], ["O", 0.3157, 0.4375, 0.7508], ["O", 0.0573, 0.557, 0.7239], ["O", 0.4473, 0.8575, 0.625], ["O", 0.6573, 0.8639, 0.6531], ["Zr", 0.5714, 0.4028, 0.5652], ["Al", 0.3307, 0.7718, 0.5547], ["Zr", 0.3408, 0.3696, 0.8609], ["O", 0.2899, 0.6139, 0.6768], ["O", 0.4077, 0.7657, 0.8591], ["O", 0.9848, 0.824, 0.9464], ["O", 0.1158, 0.0815, 0.8798], ["O", 0.5747, 0.2909, 0.9511], ["O", 0.1773, 0.9672, 0.6532], ["Al", 0.2566, 0.0999, 0.9056], ["O", 0.2795, 0.7784, 0.5026], ["O", 0.1179, 0.613, 0.8042], ["Al", 0.9004, 0.5549, 0.7148], ["O", 0.0163, 0.8885, 0.5072], ["O", 0.7958, 0.5348, 0.8505], ["Al", 0.8674, 0.3927, 0.5384], ["O", 0.0998, 0.5147, 0.6405], ["O", 0.9254, 0.2656, 0.8513], ["Al", 0.8537, 0.6258, 0.6108], ["O", 0.643, 0.6296, 0.479], ["O", 0.2091, 0.4784, 0.9389], ["O", 0.0106, 0.3217, 0.9361], ["O", 0.4867, 0.4831, 0.5186], ["Al", 0.8381, 0.8086, 0.7672], ["O", 0.1129, 0.8425, 0.8542], ["O", 0.9916, 0.2655, 0.6387], ["O", 0.119, 0.6137, 0.4746], ["O", 0.7098, 0.6694, 0.5854], ["O", 0.5807, 0.024, 0.5906], ["Al", 0.4567, 0.916, 0.854], ["O", 0.221, 0.0637, 0.958]]}, "definitions": "The barrier for holes is the channel's valence edge less the insulator's, and that for electrons is the insulator's conduction edge less the channel's. By our own rule, the glass's valence edge passes over one filled level for every 20 anions, which in oxides usually puts it 0.2 to 0.7 eV under the highest, and with nitrogen can put it further. Its conduction edge passes over up to as many empty levels that are spread over fewer than ten atoms.", "run_times": ["r²SCAN and HSE06 on the channel's crystal in our DFT code (8 atoms): 44 s on 16 vCPUs (Intel Xeon).", "melt, quench and vibrations of the glass with PET-MAD, 6 runs (108 atoms): 985 to 3,198 s each on 4 vCPUs (AMD EPYC, Intel Xeon).", "r²SCAN relaxation of the glass in our DFT code, 6 runs (108 atoms): 69 to 282 s each on 16 vCPUs (AMD EPYC, Intel Xeon).", "levels of the glass in our DFT code, once with HSE06 and twice with dielectric-dependent PBE0, 6 runs (108 atoms): 236 to 320 s each on 16 vCPUs (AMD EPYC).", "melt and quench of the insulator on the channel with PET-MAD, 10 runs (239 atoms): 678 to 1,174 s each on 16 vCPUs (AMD EPYC, Intel Xeon).", "r²SCAN relaxation of the stack in our DFT code, 10 runs (239 atoms): 164 to 613 s each on 16 vCPUs (AMD EPYC, Intel Xeon)."]}